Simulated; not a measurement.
{"formula": "ScNi2Si2", "space_group": "P4/nmm", "property": "plasma frequency and Fermi velocity", "method": {"name": "r²SCAN", "program": "The DFT code and BoltzTraP2 26.3.1", "known_error": "In our tests on 28 metals, its plasma frequencies missed the measured ones by 13% in the median and were mostly too high, most of all in the magnets Fe and FeSn, at 1.7 and 2.6 times the measured."}, "notes": ["BoltzTraP2 interpolated the bands from 360 irreducible k-points. The sums over the Fermi surface are at 300 K, without spin–orbit coupling. The plasma frequency is Drude's, unscreened. All electrons are taken to have one mean free path λ, which isn't calculated. Correlations that make electrons heavier are left out."], "values": {"plasma_frequency_eV": 4.88, "rms_fermi_velocity_1e5_m_per_s": 4.96, "resistivity_times_mean_free_path_1e-16_ohm_m2": 10.7, "lowest_plasma_frequency_eV": 4.17, "highest_plasma_frequency_eV": 5.19, "resistivity_times_mean_free_path_along_best_axis_1e-16_ohm_m2": 9.2, "resistivity_times_mean_free_path_along_worst_axis_1e-16_ohm_m2": 16.1}, "structure": {"origin_choice": 2, "cell": {"a": 3.786, "c": 9.49}, "sites": [["Sc", "2c", 0.25, 0.25, 0.25], ["Ni", "2a", 0.75, 0.25, 0], ["Ni", "2c", 0.25, 0.25, 0.6316], ["Si", "2b", 0.75, 0.25, 0.5], ["Si", "2c", 0.25, 0.25, 0.866]], "relaxed_in": "r²SCAN", "starting_structure": "a calculated one from the Alexandria database"}, "ground_state": {"method": "r²SCAN", "program": "dft", "energy_above_hull_meV_per_atom": 0, "magnetic_order": "none"}, "notes_on_the_results": {"notes": ["The plasma frequency is 5.19 eV in the ab plane and 4.17 along c, with a root mean square of 4.88. On their own k-mesh, these sums have 0.50 states per eV and atom at the Fermi level.", "The resistivity times λ is 9.20 × 10⁻¹⁶ Ω m² in the ab plane and 16.1 along c, with a harmonic mean of 10.7."]}, "run_times": {"this_property": ["r²SCAN single point with band energies (10 atoms, 384 k-points, bands at 72 k-points): 17 s on 4 vCPUs (AMD EPYC).", "r²SCAN single point with band energies, 4 runs (10 atoms, 384 k-points): from 7 s (bands at 147 k-points) to 11 s (bands at 320 k-points) on 16 vCPUs (AMD EPYC), summing to 39 s.", "BoltzTraP2, band interpolation and Boltzmann transport, 3 runs (10 atoms, 6 bands): from 5 s (72 irreducible k-points) to 7 s (360 irreducible k-points) on 4 vCPUs (AMD EPYC), summing to 18 s.", "Together these used 13 vCPU-minutes."]}}